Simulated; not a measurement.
{"formula": "CaPd2InGa", "space_group": "P4/nmm", "property": "plasma frequency and Fermi velocity", "method": {"name": "r²SCAN", "program": "The DFT code and BoltzTraP2 26.3.1", "known_error": "In our tests on 28 metals, its plasma frequencies missed the measured ones by 13% in the median and were mostly too high, most of all in the magnets Fe and FeSn, at 1.7 and 2.6 times the measured."}, "notes": ["BoltzTraP2 interpolated the bands from 654 irreducible k-points. The sums over the Fermi surface are at 300 K, without spin–orbit coupling. The plasma frequency is Drude's, unscreened. All electrons are taken to have one mean free path λ, which isn't calculated. Correlations that make electrons heavier are left out."], "values": {"plasma_frequency_eV": 5.28, "rms_fermi_velocity_1e5_m_per_s": 6.94, "resistivity_times_mean_free_path_1e-16_ohm_m2": 13.0, "lowest_plasma_frequency_eV": 4.79, "highest_plasma_frequency_eV": 5.51, "resistivity_times_mean_free_path_along_best_axis_1e-16_ohm_m2": 11.5, "resistivity_times_mean_free_path_along_worst_axis_1e-16_ohm_m2": 17.5}, "structure": {"origin_choice": 2, "cell": {"a": 4.377, "c": 10.643}, "sites": [["Ca", "2c", 0.25, 0.25, 0.2313], ["Pd", "2a", 0.75, 0.25, 0], ["Pd", "2c", 0.25, 0.25, 0.6556], ["In", "2b", 0.75, 0.25, 0.5], ["Ga", "2c", 0.25, 0.25, 0.8851]], "relaxed_in": "r²SCAN", "starting_structure": "a calculated one from the Open Quantum Materials Database"}, "ground_state": {"method": "r²SCAN", "program": "dft", "energy_above_hull_meV_per_atom": 43, "magnetic_order": "none"}, "notes_on_the_results": {"notes": ["The plasma frequency is 5.51 eV in the ab plane and 4.79 along c, with a root mean square of 5.28. On their own k-mesh, these sums have 0.45 states per eV and atom at the Fermi level.", "The resistivity times λ is 11.5 × 10⁻¹⁶ Ω m² in the ab plane and 17.5 along c, with a harmonic mean of 13.0."]}, "run_times": {"this_property": ["r²SCAN single point with band energies (10 atoms, 256 k-points, bands at 50 k-points): 20 s on 4 vCPUs (AMD EPYC).", "r²SCAN single point with band energies, 6 runs (10 atoms, 256 k-points): from 10 s (bands at 105 k-points) to 28 s (bands at 654 k-points) on 16 vCPUs (AMD EPYC), summing to 1.7 min.", "BoltzTraP2, band interpolation and Boltzmann transport, 4 runs (10 atoms, 10 bands): from 8 s (252 irreducible k-points) to 16 s (50 irreducible k-points) on 4 vCPUs (Intel Xeon), summing to 48 s.", "Together these used 31 vCPU-minutes."]}}